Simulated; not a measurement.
{"property": "binding energies and charge levels of a defect pair", "host": "litharge-type SnO", "formula": "SnO", "space_group": "P4/nmm", "defect": "Y on a site of Sn next to a vacancy of Sn", "symbol": "Y_Sn–v_Sn", "method": "The defects' values and the gaps are calculated by DFT, and not measured. The main ones are the hybrid HSE06's, with r²SCAN's beside them where those were obtained. The program is the DFT code, a plane-wave PAW code, at 420 eV, with one mean-value k-point in each supercell. In every functional the cell is held at r²SCAN's lattice, and the host's sites and the distances between them are r²SCAN's. At each charge r²SCAN relaxed many starts in the small cell (sites, bonds made or broken, spins and random moves), and the best of those in the main cell. HSE06 then relaxed the best few at the charges that might be stable, with further starts where a carrier might settle on one atom. Charged cells have Kumagai and Oba's correction (Phys. Rev. B 89, 195205), by our own code, with the static permittivity. Band edges are the perfect crystal's in the same functional, a hybrid's from a coarse mesh plus r²SCAN's change to a fine one, and they aren't shifted to the measured gap. As a check of the size, r²SCAN's lowest structures were relaxed again in the large cell. There is no spin–orbit coupling, dispersion term or vibrational energy. Each run's spin is collinear and fixed. Open shells with no net spin were tried only on dangling bonds in a covalent crystal, or where some moments had turned over by themselves. Holes on separate anions were mostly tried only with parallel spins, so their net spin is undecided.", "known_error": "Against 60 measured levels of pairs, most of them in Si and none a deep one in an oxide, this method's HSE06 missed by 0.09 eV on average and by at most 0.42, so close levels or spins may be in the wrong order, and 14 of the 60 came out metastable or at or beyond a band's edge. Against 18 measured binding energies HSE06 missed by 0.21 eV on average and by at most 0.74, nearly always binding too strongly. Other functionals' values weren't checked against measurements. Levels in wide-gap oxides and nitrides are probably less sure, since they move with the share of exact exchange. The large cell moved about 95% of r²SCAN's levels and bindings by 0.09 eV or less, though it tends to move a layered host's further. Searching 61 defects again, with three times the random moves, found a lower state in HSE06 for 5 of them, by 0.2 to 0.5 eV, and at 7 of 183 stable charges.", "definitions": "The two parts are nearest neighbours of their kinds of site, and an interstitial lies beside its partner or on an atom beside it. A binding energy is the separate parts' energy less the pair's, so it's positive where they attract. At a fixed charge the parts share it in the cheapest way that their counted states allow, which may leave a hole (h⁺) or an electron (e⁻) to the crystal. At a given Fermi level each has its own stable charge, and electrons come and go at that level. A neutral defect is the lowest of its neutral state and its charged ones with their carriers given to the crystal, at the band's edge or self-trapped. Each charge has the lowest sites, shape and spin that were found for it, so a level may join states on unlike sites. Levels are thermodynamic. Stable charges, structures and unlabelled values are HSE06's. A level at or just beyond an edge is of a localised state, and may lie inside the real gap, above all where HSE06's is too narrow. Another functional's values are for the same charges, from its own valence band, and may lie outside its own gap. They're left out where no such state was obtained in it, or its lowest isn't counted. A state isn't counted if a carrier has over 30% of its weight spread on the far half of the atoms, so shallow, hydrogen-like levels are missing, and such a donor or acceptor shows as charged across the gap. Nor is one in which the host breaks down at an extreme charge, by joining its anions with more holes than the parts bring or by further atoms leaving their sites, though most that have a milder charge's shape do count, as do most pairs with v_O at +2. Such states weren't searched in full. A state's energy is its cell's less the perfect cell's, with its electrons exchanged at the valence band's top and no reservoir for its atoms. Its nearest atoms are in Å from its middle. An atom's moment is the spin in its share of the cell, which can be a neighbour's dangling bond's. A small v is a vacancy.", "notes_with_values_in_HSE06_unless_they_name_another_method": [], "band_gap_eV": {"HSE06": 0.61, "r2SCAN": 0.37}, "binding_energies": {"at_fixed_charge": [{"reaction": "Y_Sn(+1) + v_Sn(-2) → Y_Sn–v_Sn(-1)", "binding_eV": {"HSE06": 0.71, "r2SCAN": 0.7, "r2SCAN_in_the_large_cell": 0.61}}], "by_fermi_level_in_HSE06": [{"fermi_level": "the valence band's top", "reaction": "Y_Sn(+1) + v_Sn(-2) → Y_Sn–v_Sn(-1)", "binding_eV": {"HSE06": 0.71}}, {"fermi_level": "mid-gap", "reaction": "Y_Sn(+1) + v_Sn(-2) → Y_Sn–v_Sn(-1)", "binding_eV": {"HSE06": 0.71}}, {"fermi_level": "the conduction band's bottom", "reaction": "Y_Sn(+1) + v_Sn(-2) → Y_Sn–v_Sn(-1)", "binding_eV": {"HSE06": 0.71}}], "between_neutral_defects_in_HSE06": {"binding_eV": {"HSE06": 1.32}, "with_their_carriers_in_the_crystal": ["Y_Sn–v_Sn(-1)", "Y_Sn(+1)", "v_Sn(-2)"]}}, "stable_charges_in_HSE06": [-1], "charge_transition_levels": [], "parts_alone": {"Y_Sn": {"stable_charges_in_HSE06": [1], "charge_transition_levels": []}, "v_Sn": {"stable_charges_in_HSE06": [-2], "charge_transition_levels": []}}, "states": [{"method": "HSE06", "charge": 1, "stable_for_fermi_levels_eV": null, "net_spin_μB": 0, "structure": "One O lies between the sites, with 1 Sn at 1.91 Å and 1 Y at 2.11 Å. One Y lies 0.40 Å from a 4-fold site of Sn, with 5 O at 2.11 to 2.30 Å. A 4-fold site of Sn is empty, 5.84 Å from the O and 6.08 Å from the Y. A 4-fold site of O is empty, 3.68 Å from the O and 4.03 Å from the Y. The two empty sites are 2.22 Å apart. Those two atoms are 2.11 Å apart.", "energy_eV": {"HSE06": 8202.651}, "of_which_Kumagai_Oba_correction_eV": -0.138}, {"method": "HSE06", "charge": -1, "stable_for_fermi_levels_eV": [0.0, 0.61], "net_spin_μB": 0, "structure": "One O lies between the sites, with 2 Sn at 2.11 to 2.24 Å, 1 Y at 2.18 Å and 1 O at 2.62 Å. One Y lies on a 4-fold site of Sn, with 5 O at 2.18 to 2.28 Å. A 4-fold site of Sn is empty, 2.36 Å from the O and 3.69 Å from the Y. A 4-fold site of O is empty, 1.99 Å from the O and 4.14 Å from the Y. The two empty sites are 2.22 Å apart. Those two atoms are 2.18 Å apart.", "energy_eV": {"HSE06": 8202.361}, "of_which_Kumagai_Oba_correction_eV": 0.275, "nearest_atoms": ["O -0.37 -0.56 -0.03", "Y -1.12 -0.46 -2.07", "Sn -0.76 -0.22 2.02", "Sn 2.62 -0.42 2.80", "O 0.76 -0.49 -3.26", "O 2.25 -2.09 1.48", "Sn 0.63 -2.55 0.17", "O -1.11 1.51 -3.14", "O -1.19 -2.43 -3.18", "O -3.09 -0.43 -3.22", "O -1.32 1.72 1.55", "O 2.75 1.41 1.77", "O -1.09 -2.58 1.47", "O 0.75 3.71 1.83", "O -2.87 -0.48 1.61"], "next_state_found": {"method": "HSE06", "higher_by_eV": {"HSE06": 0.23}, "net_spin_μB": 0, "structure": "One Y lies on a 4-fold site of Sn, with 4 O at 2.11 to 2.26 Å. A 4-fold site of Sn is empty, 3.42 Å from the Y."}}], "search": {"charges_tried": [-3, -2, -1, 0, 1, 2], "r2SCAN_relaxations_in_the_small_cell": 399, "r2SCAN_relaxations_in_the_main_cell": 33, "HSE06_relaxations": 8}, "host_crystal": {"lattice": "relaxed in r²SCAN", "primitive_cell_Å": ["3.8076 0.0000 0.0000", "0.0000 3.8076 0.0000", "0.0000 0.0000 4.9395"], "atoms_Å": ["Sn 0.9519 0.9519 1.1471", "Sn 2.8557 2.8557 3.7924", "O 2.8557 0.9519 0.0000", "O 0.9519 2.8557 0.0000"], "static_permittivity_in_r2SCAN_xx_yy_zz": [20.8, 20.8, 11.6], "supercells": {"small": {"atoms": 72, "nearest_image_Å": 11.3}, "main": {"atoms": 120, "nearest_image_Å": 13, "matrix": [[-1, -2, 2], [2, 1, 2], [-2, 3, 0]], "k_point": [0.23, -0.23, -0.25]}, "large": {"atoms": 240, "nearest_image_Å": 17}}}, "run_times": ["search of many r²SCAN relaxations, four at a time, in the small cell, 10 runs (71 to 72 atoms): 851 to 2,899 s each on 16 vCPUs (AMD EPYC, Intel Xeon).", "r²SCAN relaxation, in the main cell, 34 runs: 53 to 315 s each on 8 vCPUs (AMD EPYC, Intel Xeon).", "HSE06 band edges, in the primitive cell (4 atoms): 7 s on 32 vCPUs (AMD EPYC).", "r²SCAN band edges, in the primitive cell, 2 runs (4 atoms): 6 to 8 s each on 32 vCPUs (AMD EPYC).", "HSE06 relaxation, in the main cell, 9 runs: 6 to 15 s each on one H100.", "r²SCAN relaxation, in the large cell, 3 runs: 5 to 7 s each on one H100."]}